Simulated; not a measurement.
{"formula": "C6H9CdCl2N3S", "space_group": "P-1", "property": "spin–orbit splittings at the band edges", "method": {"name": "r²SCAN with spin–orbit coupling", "program": "dft", "known_error": "In our tests on 11 semiconductors with no atom heavier than tellurium, r²SCAN's split-off energies were typically 5% under the measured ones (in Carrier and Wei, arXiv:cond-mat/0403409), while its gaps are usually too narrow, and its spin splittings have had only one test against measurement (Sakano et al., arXiv:1205.3005)."}, "notes": ["The bands, and so the gap, were made self-consistent with spin–orbit coupling, with no atom moved.", "The crystal has an inversion, which with time reversal keeps every level twofold, so no band's spins are split.", "Coordinates of k are in the reciprocal axes of the conventional cell.", "The remaining notes are on the crystal's structure and ground state.", "In a crystal of molecules, the gap in r²SCAN+rVV10 was typically 35 to 45% narrower than by G₀W₀ in our tests."], "values": {"r²SCAN_gap_without_the_coupling_eV": 3.41, "r²SCAN_gap_with_the_coupling_eV": 3.41, "valence_top_at": "Γ", "conduction_bottom_at": "zone-boundary point k = (0, 0.5, −0.5)", "valence_spin_splitting_meV": 0, "valence_spin_splitting_coefficient_α_eV_Å": 0, "conduction_spin_splitting_meV": 0, "conduction_spin_splitting_coefficient_α_eV_Å": 0}, "structure": {"cell": {"a": 7.62, "b": 8.634, "c": 8.714, "alpha": 89.52, "beta": 110.79, "gamma": 103.81}, "sites": [["Cd", "2i", 0.2157, 0.0948, 0.1886], ["C", "2i", 0.2068, 0.3845, 0.7794], ["C", "2i", 0.2345, 0.3836, 0.6198], ["C", "2i", 0.2369, 0.5052, 0.5181], ["C", "2i", 0.2588, 0.4454, 0.3776], ["C", "2i", 0.2689, 0.5285, 0.2302], ["C", "2i", 0.2672, 0.1021, 0.587], ["N", "2i", 0.2553, 0.2548, 0.5391], ["N", "2i", 0.2684, 0.2947, 0.3903], ["N", "2i", 0.3132, 0.0806, 0.7446], ["H", "2i", 0.0987, 0.279, 0.7872], ["H", "2i", 0.1238, 0.5142, 0.1374], ["H", "2i", 0.1599, 0.4914, 0.7935], ["H", "2i", 0.2264, 0.6239, 0.5439], ["H", "2i", 0.3315, 0.6567, 0.2622], ["H", "2i", 0.329, 0.9707, 0.7822], ["H", "2i", 0.3593, 0.1689, 0.8369], ["H", "2i", 0.3412, 0.3911, 0.8844], ["H", "2i", 0.3538, 0.4794, 0.1747], ["S", "2i", 0.2242, 0.947, 0.4496], ["Cl", "2i", 0.0942, 0.8318, 0.993], ["Cl", "2i", 0.5061, 0.2202, 0.1226]], "relaxed_in": "r²SCAN+rVV10", "starting_structure": "a measured one from the Crystallography Open Database"}, "ground_state": {"method": "r²SCAN+rVV10", "program": "dft", "energy_above_hull_meV_per_atom": 221, "magnetic_order": "none"}, "notes_on_the_results": {"notes": ["Without the coupling, neither edge is a threefold level that lies clear of the other bands, so no split-off energy is given."]}, "run_times": {"this_property": ["r²SCAN single point, 2 runs (44 atoms): 6 s (3×3×3 k-mesh) and 24 s (80 k-points) on 16 vCPUs.", "r²SCAN single point with band energies, 3 runs (44 atoms, 3×3×3 k-mesh): from 10 s (bands at 44 k-points) to 19 s (bands at 106 k-points) on 16 vCPUs (AMD EPYC), summing to 39 s.", "r²SCAN+SOC single point with band energies (44 atoms, 3×3×3 k-mesh, with a search for the band edges over many further k-points): 21 s on 16 vCPUs (AMD EPYC).", "Together these used 24 vCPU-minutes."]}}